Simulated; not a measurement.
{"formula": "NiPt2Au", "space_group": "P4/mmm", "property": "electric field gradients and quadrupole couplings", "method": {"name": "r²SCAN", "program": "our DFT code", "known_error": "These runs use our DFT code's usual PAW data, as the ground state did."}, "notes": ["The gradients are for atoms at rest. Vzz is the tensor's principal value of largest size. A coupling is the size of eQVzz/h, for the isotope's tabulated quadrupole moment Q (Stone, IAEA, INDC(NDS)-0833, 2021).", "Spin–orbit coupling is left out, which can move the gradients at and beside Pt and Au. In our tests it moved some heavy elements' by next to nothing, and Bi's in Bi₂Se₃ by over half.", "We haven't compared a gradient at Pt with measurement, so the known error doesn't cover it.", "The gradients are those of the magnetic state, whose order, uneven filling of the orbitals or slight distortion can give a site a gradient or an asymmetry that the structure's symmetry forbids. Where it makes a site's atoms differ, the largest is given. An NQR line leaves out the hyperfine field of that order, which would split it.", "The remaining notes are on the crystal's structure and ground state.", "r²SCAN can give a metal moments that are too large, or that the real one lacks, and can choose the wrong order."], "caution": "Some of these results are doubtful; see the notes after them.", "structure": {"cell": {"a": 2.786, "c": 7.608}, "sites": [["Ni", "1a", 0, 0, 0], ["Pt", "2h", 0.5, 0.5, 0.2196], ["Au", "1b", 0, 0, 0.5]], "relaxed_in": "r²SCAN", "starting_structure": "a calculated one from the Alexandria database"}, "values": {"sites": {"Ni": {"Vzz_1e21_V_per_m2": 0.72, "asymmetry": 0.0, "isotope": "61Ni", "quadrupole_coupling_size_MHz": 2.83, "highest_NQR_line_MHz": 1.41}, "Pt": {"Vzz_1e21_V_per_m2": 2.39, "asymmetry": 0.0}, "Au": {"Vzz_1e21_V_per_m2": 0.05, "asymmetry": 0.0, "Vzz_axis": "along c", "isotope": "197Au", "quadrupole_coupling_size_MHz": 0.611, "highest_NQR_line_MHz": 0.305}}}, "ground_state": {"method": "r²SCAN", "program": "our DFT code", "energy_above_hull_meV_per_atom": 39, "magnetic_order": "ferromagnetic"}, "notes_on_the_results": {"notes": ["At Au, a coarser mesh of k-points changes the gradient by 25%.", "By Löwdin's projections in our DFT code, Au's d orbitals hold 9.71 electrons, and dxy + dx²−y² − (dxz + dyz)/2 − dz² is +0.01, with z along the axis of Vzz. These counts move charge from anions to cations, so they compare only between sites with like neighbours, and to about 0.03 electron. A positive imbalance makes Vzz more positive, but uneven p orbitals, which aren't counted, often outweigh it.", "The gradient at Pt is what is left of large parts that cancel.", "The gradient at Au is less sure than the known error says. Those of linear gold(I) were 11 to 38% too small, and those of square-planar gold(III) up to 1.9 mm/s off, most of all where the measured one is near zero.", "The gradient at Ni is less sure than the known error says. In our repeats of gradients over 0.3 × 10²¹ V/m² that passed our other checks, our DFT code's and VASP's sizes differed by over a quarter at 17 of 48 sites of Ni, against 4% of the sites of most other elements.", "At Ni and Pt, a coarser mesh of k-points may change the gradient by up to a quarter, or by 0.04 × 10²¹ V/m² where it is small."]}, "run_times": {"this_property": ["Our DFT code, r²SCAN single point with electric field gradients (4 atoms, 16,820 k-points, spin-polarised): 92 s on 16 vCPUs (Intel Xeon).", "Our DFT code, r²SCAN single point with electric field gradients on a coarser k-mesh as a check (4 atoms, 6,776 k-points, spin-polarised): 75 s on 4 vCPUs (Intel Xeon).", "Our DFT code, r²SCAN single point (4 atoms, 3,468 k-points, spin-polarised): 2.2 min on 4 vCPUs (Intel Xeon).", "Together these used 39 vCPU-minutes."]}}